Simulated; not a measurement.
{"step": "Rh(CH2CHCHCH2)* → Rh* + CH2CHCHCH2*", "face": "Rh(111)", "about": "Part of a network of reactions for the thermal atomic layer deposition of Rh on itself. The slab was cut from the crystal at rev-vdW-DF2's lattice (a = 3.811 Å), and is 6.6 Å thick, with its lowest 50% of atoms held. In rev-vdW-DF2's tests of this slab with Cl, CO and an adatom, a finer k-mesh than the energies' moved an energy of adsorption by up to 0.01 eV (0.6%), a wider cell (where the site was the same) by 0.04 eV (2.1%), and more held layers by 0.06 eV (3.0%), where the percentages are of those energies' mean size. The clean slab has no moment in rev-vdW-DF2, but r²SCAN+rVV10 has a magnetic state that is 3 meV an atom lower, which isn't used.", "method": "Plane-wave PAW DFT in our DFT code. rev-vdW-DF2 made the structures and vibrations, from starts that learned potentials proposed, and r²SCAN+rVV10, optB88-vdW and RPBE are single points on those structures. optB88-vdW is close kin to rev-vdW-DF2, so their agreement shows little, and RPBE has no dispersion, so it binds large fragments too weakly. A star marks what is adsorbed. Each fragment is alone in its cell on a clean face, where a film that grows is crowded and rough. Energies are electronic, with no zero-point energy unless they say so. The slab is Rh64, with its lowest 32 atoms held, in a cell of 1.01 nm² by 22.5 Å, with a dipole correction. Its k-mesh is 2×2 shifted for structures and 3×3 shifted for energies, which are extrapolated from a Gaussian smearing of 0.2 eV. Each energy had a search for lower electronic states. rev-vdW-DF2's also tested for a magnet, and the other methods have spin only where it found one. Wavenumbers are with the slab held still, so by the reduced mass the stretch of a bond to one of its atoms is too low, by up to about half where that atom is much the lighter. Reactants and products are each at their lowest found, and apart, from runs that aren't among those timed here. Atoms count as bonded within 1.22 times the sum of their covalent radii plus 0.1 Å, and hollows of different stacking aren't told apart.", "search": "The learned potential PET-MAD began 32 scans, and refined the lowest, which it also tried at 24 other places. Another learned potential climbed from 32 copies of the lowest tops. DFT tried 3 of the lowest paths, and a lower one may exist. Moves between sites and conformers are taken to be faster than the step. One calculator jumped between all these structures, which is the likely cause of any warning on its trajectory's energy.", "known_errors": ["Against 15 barriers of small molecules on Ru, Rh, Ir and NiAl, derived from measurements (three are those of functionals that match molecular beams, one of them RPBE), the mean absolute error was 0.41 eV (46% of the mean size) in rev-vdW-DF2, 0.50 (55%) in r²SCAN+rVV10, 0.35 (39%) in optB88-vdW and 0.16 (18%) in RPBE. On average rev-vdW-DF2 put the 7 from the gas 0.56 eV (77%) too low, the 5 splittings on the surface 0.29 eV (31%) too low and the 3 recombinations 0.28 eV (22%) too high. In rev-vdW-DF2, 29 differences between them of over 0.2 eV (0.87 on average) were 58% off, and 86% had the right sign. So rev-vdW-DF2 missed our pass mark (0.2 eV and 25%, with differences under 50% off and 85% right in sign). RPBE met it. Trends between faces are barely tested. No measured case had a halogen, a precursor or a large ligand, or was on Mo or a silicide.", "In all 26 whole reactions that were checked against tabulated enthalpies (of metal halides, carbonyls and RuO₄), all four methods put the way from the gaseous precursor to the film too far uphill, by a mean 1.6 to 1.9 eV a molecule (47% to 57% of the mean size). Their spread doesn't show this error, and how it's shared among the steps is unknown.", "A random 162 steps were searched again on PET-MAD alone, about three times as hard and from another seed. In rev-vdW-DF2 its top was over 0.1 eV lower (about 14% of a typical barrier) in 24, and that much higher in 11. Only 10 of the lower ones were converged saddles that lead to the products, and those were at most 0.5 eV lower.", "As a test of the program alone, VASP made r²SCAN+rVV10 single points on the same structures for 1099 steps of smaller fragments without spin. Its barriers differed from our DFT code's by a mean 0.004 eV (0.6% of their mean size), and by at most 0.03."], "outcome": "The top is a saddle that was converged on DFT's forces, with a negative curvature along its mode. DFT relaxations from its two sides gave the structures before and after it. Those could stop at 0.05 eV/Å, so either may be a shelf and no true minimum.", "top_above_the_reactants_eV": {"rev-vdW-DF2": 0.41, "r²SCAN+rVV10": 0.41, "optB88-vdW": 0.45, "RPBE": 0.66, "range": "0.25 eV, 52% of their mean size (0.04 eV without RPBE)"}, "reaction_energy_eV": {"rev-vdW-DF2": 0.13, "r²SCAN+rVV10": 0.11, "optB88-vdW": 0.14, "RPBE": 0.28, "range": "0.17 eV, 103% of their mean size (0.03 eV without RPBE)", "signs": "agree"}, "rates": {"about": "By transition-state theory, at kT/h over the highest in free energy of the top and the two sides, with no tunnelling, diffusion or count of equivalent paths. Where two fragments meet, a constant is per site, and is to be multiplied by both coverages. The adsorbate's atoms vibrate harmonically on a rigid slab, with imaginary modes and those under 50 cm⁻¹ raised to that, which understates the entropy of what is loosely bound.", "°C": [200, 300, 400], "forward": {"rev-vdW-DF2_zero_point_change_to_the_top_eV": -0.06, "rev-vdW-DF2_prefactor_over_the_top_at_300_°C_per_s": "1.0e+12", "log10_rate_constant_per_s": {"rev-vdW-DF2": [8.3, 9.0, 9.4], "r²SCAN+rVV10": [8.3, 8.9, 9.4], "optB88-vdW": [7.9, 8.6, 9.1], "RPBE": [5.6, 6.7, 7.5], "range": [2.7, 2.3, 1.9], "range_without_RPBE": [0.4, 0.4, 0.3]}}, "backward": {"rev-vdW-DF2_zero_point_change_to_the_top_eV": -0.07, "rev-vdW-DF2_prefactor_over_the_top_at_300_°C_per_s": "1.7e+12", "log10_rate_constant_per_s": {"rev-vdW-DF2": [9.9, 10.3, 10.6], "r²SCAN+rVV10": [9.8, 10.2, 10.5], "optB88-vdW": [9.7, 10.1, 10.4], "RPBE": [8.9, 9.5, 9.9], "range": [1.0, 0.8, 0.7], "range_without_RPBE": [0.2, 0.2, 0.2]}}}, "in_rev-vdW-DF2": {"apart": {"Rh(CH2CHCHCH2)*": "Rh to 3 Rh; C to 1 Rh (×2)", "Rh*": "Rh to 3 Rh", "CH2CHCHCH2*": "C to 1 Rh (×4)"}, "along_the_path": {"before": {"eV_against_the_top_on_the_structures_mesh": -0.25, "parting_Rh1–C9_Å": 2.02, "bonded": "Rh to 3 Rh; C to 1 Rh (×3)"}, "top": {"eV_against_the_top_on_the_structures_mesh": 0.0, "parting_Rh1–C9_Å": 2.43, "bonded": "Rh to 3 Rh; C to 1 Rh (×4)"}, "after": {"eV_against_the_top_on_the_structures_mesh": -0.15, "parting_Rh1–C9_Å": 3.85, "bonded": "Rh to 3 Rh; C to 1 Rh (×4)"}}, "at_the_top": {"bonds_to_the_slab_Å": {"Rh1–Rh(s)": [2.47, 2.49, 2.55], "C2–Rh(s)": [2.16], "C5–Rh(s)": [2.17], "C7–Rh(s)": [2.17], "C9–Rh(s)": [2.17]}, "own_bonds_Å": {"C2–C5": 1.47, "C5–C7": 1.44, "Rh1–C9": 2.43, "C7–C9": 1.48, "Rh1–H10": 1.99, "C9–H10": 1.14}, "bader_charge_e": -0.17, "bader_charges_e": {"Rh1": 0.07, "C2": -0.1, "C5": -0.07, "C7": -0.08, "C9": -0.14}, "work_function_eV": {"clean": 5.43, "with_it": 4.48}, "d_band_centre_of_the_bonded_atoms_when_clean_eV": -1.77, "largest_move_of_a_slab_atom_Å": 0.2, "wavenumbers_cm-1": "63 82 90 119 138 183 286 333 373 435 472 483 621 644 845 864 899 937 993 1061 1098 1128 1190 1247 1324 1388 1414 2497 2943 2962 2972 2987 3026", "structure_Å": "Rh1 0.00 0.00 2.00; C2 -2.41 -5.70 2.17; H3 -2.21 -6.65 2.68; H4 -3.37 -5.26 2.47; C5 -1.28 -4.77 2.15; H6 -0.29 -5.18 2.39; C7 -1.41 -3.34 2.12; H8 -2.40 -2.92 2.32; C9 -0.26 -2.40 2.25; H10 -0.51 -1.62 3.04; H11 0.68 -2.89 2.55; Rh(s) 0.06 -1.80 0.20; Rh(s) -1.37 0.58 0.03; Rh(s) 1.42 0.58 0.03; Rh(s) -2.65 -6.40 0.14; Rh(s) -1.30 -4.09 0.09"}}, "doubts": ["Some of these results are doubtful; see the notes after them."], "notes_on_the_results": {"doubts": ["On a rigid slab the saddle has no imaginary mode, so its lowest one is left out of the rates."]}, "run_times": ["a search for a fragment's poses with the learned potential PET-MAD (75 atoms): 556 s on 16 vCPUs (AMD EPYC).", "a search for a step's saddles with the learned potential PET-MAD (75 atoms): 1,281 s on 16 vCPUs (AMD EPYC).", "rev-vdW-DF2 search for a saddle and its ends in our DFT code, with the learned potential PET-MAD choosing the steps, 2 runs (75 atoms): 921 to 1,444 s each on 16 vCPUs (AMD EPYC, Intel Xeon).", "rev-vdW-DF2 relaxation of a slab in our DFT code (64 atoms): 27 s on 16 vCPUs (AMD EPYC).", "rev-vdW-DF2 single point on a slab in our DFT code, with a search for lower electronic states, 3 runs (64 to 75 atoms): 21 to 1,562 s each on 16 vCPUs (AMD EPYC, Intel Xeon).", "r²SCAN+rVV10 single point on a slab in our DFT code, with a search for lower electronic states, 2 runs (64 to 75 atoms): 103 to 240 s each on 16 vCPUs (AMD EPYC, Intel Xeon).", "optB88-vdW single point on a slab in our DFT code, with a search for lower electronic states, 2 runs (64 to 75 atoms): 43 to 58 s each on 16 vCPUs (AMD EPYC).", "RPBE single point on a slab in our DFT code, with a search for lower electronic states, 2 runs (64 to 75 atoms): 26 to 51 s each on 16 vCPUs (AMD EPYC).", "searches for saddles and their ends with a learned potential, and not DFT (75 atoms): 14 s on one shared H100.", "rev-vdW-DF2 force constants of an adsorbate by finite differences in our DFT code, 2 runs (75 atoms): 361 to 2,349 s each on 16 vCPUs (AMD EPYC, Intel Xeon)."]}